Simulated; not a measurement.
{"formula": "K4(CO3)2·3H2O", "space_group": "C2/c", "property": "lattice thermal conductivity", "of": {"temperature_K": 300}, "method": {"name": "the phonons' Boltzmann equation with three-phonon, four-phonon and isotope scattering, and wave-like tunnelling between branches, on forces from r²SCAN+rVV10", "program": "The DFT code, phono3py 4.13 and FourPhonon 1.3, with our own scripts for the force constants", "known_error": "In our tests near 300 K, some in PBEsol, crystals that were too anharmonic for this method or had imaginary modes came out at 0.3 to 4 times the measured value."}, "notes": ["An element's sites are numbered in the order in which the structure lists them.", "Wavevectors q are in the reciprocal axes of the conventional cell. After ≡ comes the shortest equivalent one.", "The remaining notes are on the crystal's structure and ground state.", "The gap in r²SCAN+rVV10 is typically 20 to 30% too narrow, by our tests."], "caution": "Some of these results are doubtful; see the notes after them.", "structure": {"cell": {"a": 11.743, "b": 13.552, "c": 7.032, "beta": 120.51}, "sites": [["K", "4e", 0, 0.1135, 0.25], ["K", "4e", 0, 0.8159, 0.25], ["K", "8f", 0.1448, 0.3506, 0.5434], ["H", "8f", 0.0689, 0.453, 0.8481], ["H", "8f", 0.1771, 0.0275, 0.6287], ["H", "8f", 0.2128, 0.0721, 0.0478], ["C", "8f", 0.1913, 0.3249, 0.1509], ["O", "4e", 0, 0.4998, 0.25], ["O", "8f", 0.1047, 0.2693, 0.1546], ["O", "8f", 0.1478, 0.041, 0.08], ["O", "8f", 0.1748, 0.3566, 0.9643], ["O", "8f", 0.2033, 0.1506, 0.6663]], "relaxed_in": "r²SCAN+rVV10", "starting_structure": "a measured one from the Crystallography Open Database"}, "values": {"conductivity_W_per_m_K": null}, "ground_state": {"method": "r²SCAN+rVV10", "program": "dft", "energy_above_hull_meV_per_atom": 0, "magnetic_order": "none"}, "notes_on_the_results": {"notes": ["The conductivity isn't settled, since the calculation gives its phonons a mean width of 18.7% of their frequencies, counting none as over 100%, which is too wide for the method, whose limit is 8%. That width may be the method's error, since the crystal has stiff bonds, with phonons up to 3391 cm⁻¹, and where such bonds swing, as in a molecular ion, this method can overstate four-phonon scattering. Without four-phonon scattering, whose calculated rates are unsure once they are so high, the mean width would be 4.7%. The fitted force constants give no imaginary phonon.", "The solution itself came to 1.00 W/(m K), as a mean over directions. That and the figures below may be far off, and count as no values. In our tests, crystals that were too anharmonic mostly came out at 0.4 to 0.9 times their measured conductivities, but CuI at 4 times. The force constants were fitted to the forces in 70 randomly displaced supercells, with Born charges found by perturbation theory with r²SCAN.", "By direction, the solution came to 0.97 W/(m K) along a, 1.03 along b and 0.94 along c, and its principal values are 0.92, 1.03 and 1.05. The lowest lies 21° from c.", "The heat capacity is 2.11 MJ/(m³ K). In displacements as large as classical thermal motion's, the cubic forces are 18% of the harmonic ones. The strongest bonds set that figure, which says little of a loosely held atom. Over all the modes, most of which carry little heat, the phonons' widths are on average 18.7% of their frequencies, and would be 4.7% without four-phonon scattering. Four-phonon collisions make 52% of the scattering of those that carry the heat.", "Half of the heat is carried by phonons below 45 cm⁻¹, and nine tenths below 141, in a spectrum that reaches 3391 and whose widest gap runs from 1712 to 3139. Half is carried by free paths of over 1.9 nm, in modes that hold 0.51% of the heat capacity. Half is carried by phonons that are faster than 2.3 km/s, and half by those that live longer than 0.80 ps. These medians follow whichever modes still carry the heat, so more scattering can raise them.", "By frequency, 41% of the heat is carried below 40 cm⁻¹, and from there, in steps of 20 cm⁻¹, the shares are 21, 10, 9, 5, 4, 3, 2 and 2%, with 4% above 200. By branch, counted from the lowest at each wavevector, the first 6 carry 15, 25, 3, 20, 3 and 2%, and the other 120 together 32%.", "These are the 8 modes with the largest shares of the heat on this mesh of 126 wavevectors, each with its number of equivalent wavevectors, its frequency, speed and lifetime, and their joint share: branch 4 at q = (0, 1/3, 0), ×2, 39 cm⁻¹, 4.6 km/s, 2.9 ps, 7.8%; branch 2 at q = (0, 0, 1/7), ×2, 22 cm⁻¹, 2.7 km/s, 7.2 ps, 6.3%; branch 4 at q = (0, 0, 1/7), ×2, 44 cm⁻¹, 5.1 km/s, 1.8 ps, 5.7%; branch 2 at q = (1/3, 0, −1/7), ×2, 26 cm⁻¹, 2.6 km/s, 4.7 ps, 5.0%; branch 1 at q = (1/3, 0, −1/7), ×2, 23 cm⁻¹, 2.4 km/s, 4.2 ps, 3.9%; branch 2 at q = (0, 1/3, 1/7), ×4, 30 cm⁻¹, 2.6 km/s, 2.5 ps, 3.7%; branch 2 at q = (0, 1/3, 0), ×2, 22 cm⁻¹, 2.6 km/s, 4.1 ps, 3.7%; branch 4 at q = (1/3, 0, 0), ×2, 51 cm⁻¹, 4.1 km/s, 0.80 ps, 1.9%. The modes nearest Γ also stand for the longer waves that the mesh misses, so their shares, and those of the lowest frequencies, depend on the mesh. The four-phonon rates are sampled at random, so the lifetime and share of a mode that is scattered mostly that way can be far off.", "It would be 36% higher without four-phonon scattering, the same with one isotope of each element, and the same by relaxation times, which treat every collision as resisting the flow. Tunnelling between modes gives 82% of it, or 0.82 W/(m K), which is left out of the shares of the heat above. Our own correction for the longest sound waves, which phono3py's mesh samples poorly, gives 4% of the conductivity. In grains of 100 nm, whose walls scatter every phonon, it is 0.99 W/(m K), or 99% as much. That includes 0.82 W/(m K) of tunnelling, which was calculated again with the walls' scattering added to the modes' widths. Of the heat in those grains, tunnelling aside, half is carried below 50 cm⁻¹ and nine tenths below 145, and the lowest three branches carry 42%. With tunnelling, the conductivity within such a grain is 0.96 W/(m K) along a, 1.02 along b and 0.92 along c. Tunnelling isn't calculated again for the mean values without four-phonon scattering and with one isotope of each element, but is held at 0.82 W/(m K).", "By the fitted force constants, the lowest optical mode at Γ is 33 cm⁻¹, moving the atoms mostly along c, with 86% of its kinetic energy on O (82% on O1) and 11% on K; and the lowest mode of the waves that double the cell, at the zone-boundary point q = (1, 0, 0) ≡ (0, 1, 0), is 33 cm⁻¹, moving the atoms mostly along c, with 52% of its kinetic energy on K (29% on K3 and 14% on K2) and 39% on O (13% on O5 and 11% on O4). Under 40 cm⁻¹ the fit can be off by tens of cm⁻¹, and can hide a weak instability. A mode can be low because its atoms are heavy, so these shares needn't show which atom is held most loosely.", "At 300 K its phonons are strongly damped. Heat then also shifts their frequencies, which is left out, and can change the value by a third or more. The widths and the four-phonon share may be too high, and the conductivity too low, since the crystal has stiff bonds, with phonons up to 3391 cm⁻¹, and where such bonds swing, as in a molecular ion, this method can overstate four-phonon scattering. Hydrogen's zero-point motion is large, and its effect on the force constants is left out. In our test, r²SCAN gave LiH 1.5 times its measured conductivity, and NaH 3 times a pressed pellet's.", "A separate calculation of its harmonic spectrum, by frozen waves, found no imaginary mode at its own wavevectors."]}, "run_times": {"this_property": ["Drawing of randomly displaced supercells: 6 s on 4 vCPUs (Intel Xeon).", "r²SCAN+rVV10 single point, 74 runs: from 5 s (126 atoms, 2 k-points) to 55 s (210 atoms, 4 k-points) on 16 vCPUs, summing to 26 min.", "r²SCAN DFPT permittivity and Born charges with their ground state (42 atoms, 24 k-points, further k-points of its own for the field's response): 17 s on 16 vCPUs (AMD EPYC).", "phono3py and FourPhonon, phonon Boltzmann transport with three-phonon scattering and randomly sampled four-phonon processes, after a fit of force constants to given forces (42 atoms, 126 three-phonon q-points): 16 min on 16 vCPUs (AMD EPYC).", "Together these used 11 vCPU-hours."]}}